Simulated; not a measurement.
{"formula": "TiW6Cr", "space_group": "P4/mmm", "property": "optical response and colour of a metal", "method": {"name": "r²SCAN", "program": "dft", "known_error": "In our tests on 21 metals, its reflectance near 633 nm missed the measured one by 4 percentage points in the median, but by 19 to 28 in copper, TiN and AuAl₂, and in an earlier test by 38 in VN."}, "notes": ["The spectrum is that of independent particles, without local fields or spin–orbit coupling. The free electrons' damping isn't calculated, but taken as 0.1 eV. The transitions between bands are smeared by 0.1 eV, and their lifetimes, which would smooth peaks and dips, are left out.", "A reflectance is a flat surface's at normal incidence, and the colour is that of its mirror reflection in daylight. They and ε are means over polarisations. The film is free-standing and has that mean ε, and the sunlight is AM1.5G. The sphere is far smaller than the wavelength, and a value for a range is a mean over photon energy.", "The lowest plasmon is taken as the first energy at which ε₁ rises through zero with an ε₂ under 2, or under 5 if that zero is sharp. The strongest peak of energy loss can lie far higher. Over 8 eV ε₁ often grazes zero, so the plasmon can be many eV wide, and another zero could have counted. Its energy hasn't been tested against measurement.", "The remaining notes are on the crystal's structure and ground state.", "r²SCAN puts the magnetic metals Cr, Fe and Co too low in energy beside many of their compounds, so one that has been made can seem unstable, most of all where that element is among its competing phases."], "structure": {"cell": {"a": 4.422, "c": 6.266}, "sites": [["Ti", "1a", 0, 0, 0], ["W", "1b", 0, 0, 0.5], ["W", "1c", 0.5, 0.5, 0], ["W", "4i", 0, 0.5, 0.2549], ["Cr", "1d", 0.5, 0.5, 0.5]], "relaxed_in": "r²SCAN", "starting_structure": "a calculated one from the Open Quantum Materials Database"}, "values": {"unscreened_plasma_energy_of_free_electrons_eV": 5.96, "polarisation_of_plasmon_and_onset": "none, as they are those of the mean ε", "lowest_plasmon_eV": 15.84, "interband_onset_eV": null, "reflectance_percent": {"450 nm": 55, "550 nm": 56, "633 nm": 60, "650 nm": 60}, "permittivity_at_633_nm": {"ε1": -1.5, "ε2": 27}, "interband_ε2": {"0.5 eV": 59, "0.75 eV": 41, "1 eV": 40, "1.25 eV": 36, "1.5 eV": 32, "2 eV": 26, "3 eV": 19, "5 eV": 20}, "plasmonic_quality_−ε1/ε2_at_633_nm": 0.06, "colour_CIELAB": {"L*": 80, "a*": 2, "b*": 1, "C*": 2}, "sunlight_absorbed_by_an_opaque_piece_percent": 37, "daylight_through_a_10_nm_film_percent": 17, "width_of_hyperbolic_range_eV": 0.0, "absorption_of_a_small_sphere_in_water_um2_per_um3": {"400 to 700 nm": 11, "700 to 1350 nm": 4.0}, "mean_interband_ε2_from_800_to_2500_nm": 40}, "ground_state": {"method": "r²SCAN", "program": "dft", "energy_above_hull_meV_per_atom": 74, "magnetic_order": "none"}, "notes_on_the_results": {"notes": ["The free electrons' plasma energy is 5.96 eV (5.9 across c and 6.0 along c). The mean ε₁ first rises through zero at 2.15 eV, but with an ε₂ of 25 that is too damped to count as a plasmon. The lowest zero that is sharp, or has little loss, is the plasmon at 15.84 eV.", "Up to 8 eV, the mean ε₂ of the transitions between bands has a local peak of 22 at 5.4 eV. It is already over 1 at 0.3 eV, the lowest energy that is looked at, so no onset is given. A clear window, in which it stays under 1 just above the plasmon, is looked for only where the plasmon lies under 5 eV.", "At 633 nm, depending on the polarisation, it reflects 59% across c and 61% along c, a contrast of 2 points.", "The absorption of a small sphere of it in water has no strong, clear peak between 0.5 and 5 eV, but rises to 26 μm² per μm³ by 5 eV. The sphere's plasmon needs ε₁ near −3.5 and a small ε₂.", "From 2.54 eV to 3.23 eV, ε₁ is negative for one polarisation and positive for another, and that is the widest of several such stretches. But to count as hyperbolic it has to be larger in size than ε₂ in both, and no such range is 0.05 eV wide. Within that stretch it comes nearest at 3.08 eV, where ε is 1.7 + 20i across c and −1.5 + 17i along c."]}, "run_times": {"this_property": ["r²SCAN single point with independent-particle optics (8 atoms, 490 k-points, 245-point k-mesh for the optics, 134 bands, k·p interpolation between the k-points): 88 s on 4 vCPUs (AMD EPYC)."]}}